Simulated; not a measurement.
{"formula": "SrO3", "space_group": "Aea2", "property": "Seebeck coefficient against doping and temperature", "of": {"carriers": "holes"}, "method": {"name": "Boltzmann equation at a constant relaxation time, on HSE06's bands with spin–orbit coupling, as our own script fitted them to its levels and r²SCAN's", "program": "The DFT code and BoltzTraP2 26.3.1", "known_error": "In our only tests with gaps over 1 eV in r²SCAN, on three oxides and TiCoSb, whose gaps reach 2.2 eV, it fell short of all 14 measured coefficients, typically by a third."}, "notes": ["BoltzTraP2 interpolated the bands from 121 k-points that symmetry leaves distinct, and misses further points near the edges by about 1 meV.", "Each mass is that of one parabolic band with as many holes and the same conductivity or Seebeck coefficient.", "The values without an axis are for grains of all orientations side by side.", "While one sign of carrier conducts, the coefficient depends on how the relaxation time changes with energy, and not on its length. The second set of values has scattering in proportion to the density of states, which in doped crystals missed measurements by more, nearly always falling short, and sometimes had the wrong sign.", "Doping only moves the Fermi level in the static crystal's bands, which is crude at 10²¹ per cm³. Phonon drag and polarons are left out, and whether the crystal can be so doped or so heated isn't calculated.", "The remaining notes are on the crystal's structure and ground state.", "The gap in r²SCAN is typically 20 to 30% too narrow, by our tests."], "caution": "Some of these results are doubtful; see the notes after them.", "values": {"net_doping_per_cm3": [1e+18, 1e+19, 1e+20, 1e+21], "seebeck_coefficient_microvolt_per_K": {"300 K": [588, 391, 202, 65], "600 K": [682, 484, 289, 120], "900 K": [737, 539, 342, 160]}, "seebeck_coefficient_with_scattering_by_density_of_states_microvolt_per_K": {"300 K": [534, 337, 154, 32], "600 K": [624, 426, 232, 69], "900 K": [676, 477, 281, 100]}, "seebeck_coefficient_by_axis_microvolt_per_K": {"a": {"300 K": [587, 389, 200, 66], "600 K": [681, 483, 288, 119], "900 K": [735, 537, 340, 158]}, "b": {"300 K": [588, 390, 201, 63], "600 K": [679, 481, 286, 114], "900 K": [731, 533, 336, 152]}, "c": {"300 K": [590, 393, 204, 66], "600 K": [686, 488, 293, 126], "900 K": [744, 546, 350, 169]}}, "conductivity_over_relaxation_time_1e18_per_ohm_m_s": {"300 K": [0.013, 0.13, 1.3, 11], "600 K": [0.012, 0.12, 1.2, 10], "900 K": [0.01, 0.1, 1.0, 9.1]}, "conductivity_over_relaxation_time_by_axis_1e18_per_ohm_m_s": {"a": {"300 K": [0.012, 0.12, 1.1, 9.6], "600 K": [0.01, 0.1, 1.0, 9.1], "900 K": [0.0091, 0.091, 0.9, 8.1]}, "b": {"300 K": [0.015, 0.15, 1.4, 13], "600 K": [0.013, 0.13, 1.3, 12], "900 K": [0.011, 0.11, 1.1, 10]}, "c": {"300 K": [0.012, 0.12, 1.2, 11], "600 K": [0.011, 0.11, 1.1, 10], "900 K": [0.01, 0.1, 1.0, 9.3]}}, "fermi_level_below_the_valence_band_top_eV": {"300 K": [-0.11, -0.05, 0.02, 0.16], "600 K": [-0.28, -0.16, -0.04, 0.14], "900 K": [-0.48, -0.3, -0.12, 0.1]}, "conductivity_mass_in_electron_masses": {"300 K": [2.2, 2.2, 2.2, 2.6], "600 K": [2.4, 2.4, 2.4, 2.7], "900 K": [2.7, 2.7, 2.8, 3.1]}, "seebeck_mass_in_electron_masses": {"300 K": [2.1, 2.1, 2.1, 2.2], "600 K": [2.2, 2.2, 2.2, 2.2], "900 K": [2.2, 2.2, 2.2, 2.2]}, "highest_power_factor_over_relaxation_time_1e10_W_per_m_K2_s": {"300 K": 5.7, "600 K": 15, "900 K": 23}, "doping_at_that_power_factor_per_cm3": {"300 K": 2e+20, "600 K": 7e+20, "900 K": 1e+21}, "seebeck_coefficient_at_that_power_factor_microvolt_per_K": {"300 K": 138, "600 K": 141, "900 K": 160}, "gap_of_these_bands_eV": 4.48}, "structure": {"cell": {"a": 5.862, "b": 6.533, "c": 5.952}, "sites": [["Sr", "4a", 0, 0, 0], ["O", "4a", 0, 0, 0.4729], ["O", "8b", 0.1199, 0.1432, 0.6168]], "relaxed_in": "r²SCAN", "starting_structure": "a calculated one, made by putting other elements into a structure from the Materials Project or the Crystallography Open Database and relaxing it with the learned potential PET-OMat"}, "ground_state": {"method": "r²SCAN", "program": "dft", "energy_above_hull_meV_per_atom": 71, "magnetic_order": "none"}, "notes_on_the_results": {"notes": ["The bands are r²SCAN's, corrected by a fit to HSE06's own levels at 65 k-points. Near the edges the fit misses a point that is left out of it by about 1 meV, on average.", "The bands have a gap of 4.48 eV, against a gap of 2.88 eV in r²SCAN with spin–orbit coupling.", "Within 0.3 eV of their top, the valence bands have maxima at the zone-boundary point k = (0, 1, 0) (one valley). Here k is in the reciprocal axes of the conventional cell. Valleys with a barrier of under 15 meV between them count as one.", "The highest power factor is sought among the dopings of 10¹⁷ to 10²¹ per cm³ that give the coefficient the carriers' own sign, and leave the Fermi level within 0.5 eV of the gap. At 900 K it is still rising at one of those limits."]}, "run_times": {"this_property": ["r²SCAN+SOC single point with band energies, 3 runs (8 atoms, 96 k-points): from 10 s (bands at 20 k-points) to 15 s (bands at 68 k-points) on 16 vCPUs (Intel Xeon), summing to 39 s.", "Gaussian-process model of a hybrid's correction to the bands, 3 runs: 1 s each on 4 vCPUs (AMD EPYC), summing to 3 s.", "HSE06+SOC single point with band energies, 2 runs (8 atoms, 64 k-points, light settings): 40 s (bands at 25 k-points) and 1.8 min (bands at 20 k-points) on 16 vCPUs.", "BoltzTraP2, band interpolation and Boltzmann transport (8 atoms, 8 bands, 121 irreducible k-points): 6 s on 4 vCPUs (AMD EPYC).", "BoltzTraP2, band interpolation and search for valleys (8 atoms, 8 bands, 121 irreducible k-points): 2 s on 4 vCPUs (AMD EPYC).", "Together these used 51 vCPU-minutes."]}}